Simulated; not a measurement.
{"formula": "NaAg3ZrTe4", "space_group": "P-43m", "property": "refractive index and optical absorption", "method": {"name": "r²SCAN+rVV10 by independent particles, moved to HSE06's gap, without excitons, local fields, phonons or spin–orbit coupling", "program": "dft", "known_error": "In our tests on 54 crystals with direct gaps over 1.2 eV, it missed the refractive index measured below the gap by 3% on average, while Abbe numbers were about a quarter too high, and absorption near the edge was often only half the measured."}, "notes": ["If p, d or f levels of Te form a band edge, spin–orbit coupling mixes them, which can brighten a weak or forbidden transition, though not one that parity forbids.", "The onsets share the error of HSE06's gap. In our tests on nine compounds of Cu with an early transition metal, HSE06 was usually too wide, by 0.3 eV on average, and in two such oxides of Ag it was within 0.25.", "Coordinates of k are in the reciprocal axes of the conventional cell.", "The remaining notes are on the crystal's structure and ground state.", "r²SCAN+rVV10 puts Cu's and Ag's filled d levels too high, so such a compound's gap is typically 0.6 to 1.1 eV too narrow, and can close."], "caution": "Some of these results are doubtful; see the notes after them.", "values": {"refractive_index_at_long_wavelengths": 2.58, "electronic_permittivity": 6.67, "refractive_index_at_589_nm": 2.89, "abbe_number": null, "onset_of_direct_absorption_at_1_per_μm_eV": 2.81, "onset_above_band_gap_eV": 0.48, "onset_of_direct_absorption_at_10_per_μm_eV": 2.86, "direct_absorption_at_589_nm_per_μm": 0, "efficiency_of_an_ideal_solar_cell_0.5_μm_thick_by_direct_absorption_percent": 5.7}, "structure": {"cell": {"a": 6.6}, "sites": [["Na", "1a", 0, 0, 0], ["Ag", "3c", 0, 0.5, 0.5], ["Zr", "1b", 0.5, 0.5, 0.5], ["Te", "4e", 0.2597, 0.2597, 0.2597]], "relaxed_in": "r²SCAN+rVV10", "starting_structure": "a calculated one from the Open Quantum Materials Database"}, "ground_state": {"method": "r²SCAN+rVV10", "program": "dft", "energy_above_hull_meV_per_atom": 45, "magnetic_order": "none"}, "notes_on_the_results": {"notes": ["Every transition is moved up by 0.50 eV, which makes the least direct gap 2.73 eV, as in HSE06. The band gap in HSE06 is 2.34 eV, and without phonons nothing is absorbed between the two.", "The transition across r²SCAN+rVV10's least direct gap, at a point near k = (0.5, 0.5, 0.25), is forbidden or nearly so: its Kane energy 2|p|²/m is under 0.01 eV. The first transition at that point whose mean Kane energy is 1 eV or more lies 0.38 eV higher.", "Up to 10 eV, the mean ε₂, smoothed by 0.1 eV, has peaks of 12 at 3.5 eV, 9.9 at 4.3 eV, 6.5 at 5.5 eV and 8.4 at 7.1 eV.", "The index rises by 0.3568 from 656 to 486 nm, for an Abbe number of 5.3, which doesn't count, since the crystal absorbs at or near those wavelengths.", "Sunlight (AM1.5G) offers 8.4 mA/cm² above the band gap of 2.34 eV, of which a film 500 nm thick on a mirror, with no reflection at its front, absorbs 3.1 by direct transitions. With only the radiative loss of a perfect absorber with that gap, a film's efficiency would be 5.7%. With so indirect a gap a real film also absorbs with a phonon's help, as silicon does, and could be far more efficient.", "Spin–orbit coupling, which is left out, narrows the band gap by 0.12 eV, but hardly changes the least direct one."]}, "run_times": {"this_property": ["HSE06 single point with band energies (9 atoms, 32 k-points, bands at 3 k-points): 27 s on 16 vCPUs (Intel Xeon).", "r²SCAN+rVV10 single point with independent-particle optics (9 atoms, 54 k-points, 127 bands, k·p interpolation between the k-points): 28 s on 4 vCPUs (AMD EPYC).", "r²SCAN+rVV10 single point with independent-particle optics (9 atoms, 54 k-points, 1 k-point for the optics, 23 empty bands): 18 s on 4 vCPUs (AMD EPYC).", "Together these used 10 vCPU-minutes."]}}